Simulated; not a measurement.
{"formula": "MnPd6Cu2", "space_group": "C2/m", "property": "relaxed structure and formation energy", "method": {"name": "r²SCAN", "program": "dft", "known_error": "On magnetic metals in our tests, it missed measured formation enthalpies by 0.08 eV per atom and volumes by 2% on average. Its competing phases and elements may have used any of our builds. Put on one zero, their energies agreed within 0.13 meV per atom in nine of ten, but about one magnetic run in fifty ended in another state."}, "notes": ["A learned potential took the relaxation's first steps, and DFT finished it. No distortion of lower symmetry was looked for, except any that an order of spins or orbitals brings, so the crystal may be unstable against one.", "The hull is built from a list of measured and predicted phases of these elements, in the same method. Most of those were relaxed by a learned potential and then loosely by DFT, which in a few left the potential's cell as it was.", "In our tests the cohesive energies of 22 transition metals missed by 0.4 eV per atom on average, and a compound carries its elements' errors in proportion.", "The states at the Fermi level are averaged over about 0.1 eV.", "A label such as Pd1 counts that element's sites, in the structure's order.", "The formation energy is relative to antiferromagnetic δ-Mn (lower in r²SCAN than its usual form), fcc Pd (ferromagnetic in r²SCAN, unlike the real metal; the moments lower that metal by about 10 meV per Pd atom) and fcc Cu.", "Our list of phases has no other structure of this formula, so none was compared.", "A non-collinear magnetic order, of which none was calculated, may be lower.", "r²SCAN can give a metal moments that are too large, or that the real one lacks, and can choose the wrong order."], "values": {"formation_energy_eV_per_atom": -0.199, "energy_above_hull_meV_per_atom": 24, "cohesive_energy_eV_per_atom": 4.16, "band_gap_eV": 0.0, "states_at_fermi_level_per_eV_per_atom": 0.59, "unenhanced_sommerfeld_coefficient_mJ_per_K2_per_mol_of_atoms": 1.38, "density_g_per_cm3": 10.67, "volume_Å3_per_atom": 14.19, "magnetic_order": "ferromagnetic", "kind_of_order_is_decided_in_this_method": true, "net_moment_μB_per_formula_unit": 5.24, "dimensions_of_bonding": 3, "is_polar": false, "nearest_neighbours_Å": {"Mn–Pd": 2.62, "Pd–Cu": 2.67}, "neighbours": {"Mn": "8 Pd (2 at 2.62, 4 at 2.67 and 2 at 2.73 Å) and 4 Cu at 2.79 Å [cuboctahedron]", "Pd1": "1 Mn at 2.62 Å, 3 Cu at 2.67 Å and 8 Pd at 2.69 to 2.83 Å [cuboctahedron]", "Pd2": "3 Cu (1 at 2.68 and 2 at 2.73 Å) and 9 Pd at 2.69 to 2.79 Å [cuboctahedron]", "Pd3": "3 Mn (2 at 2.67 and 1 at 2.73 Å), 4 Cu (1 at 2.67, 2 at 2.71 and 1 at 2.73 Å) and 5 Pd (1 at 2.73 and 4 at 2.74 Å) [cuboctahedron]", "Cu": "10 Pd at 2.67 to 2.73 Å and 2 Mn at 2.79 Å [cuboctahedron]"}, "shortest_distances_of_other_pairs_Å": {"Mn–Mn": 3.9, "Cu–Cu": 3.9}, "lowest_mixture_of_other_formulas": [{"formula": "MnPd5", "space_group": "Cmmm", "share_of_atoms": 0.5, "formation_energy_eV_per_atom": -0.261, "structure_is_by_analogy": true}, {"formula": "MnPd6Cu5", "space_group": "P2/m", "share_of_atoms": 0.333, "formation_energy_eV_per_atom": -0.217, "structure_is_from": "OQMD"}, {"formula": "PdCu", "space_group": "Pm-3m", "share_of_atoms": 0.167, "formation_energy_eV_per_atom": -0.124, "structure_is_from": "the Materials Project"}], "energy_above_that_mixture_meV_per_atom": 24}, "structure": {"cell": {"a": 8.432, "b": 3.9, "c": 8.071, "beta": 105.78}, "sites": [["Mn", "2a", 0, 0, 0], ["Pd", "4i", 0.0018, 0, 0.325], ["Pd", "4i", 0.3329, 0, 0.4439], ["Pd", "4i", 0.3362, 0, 0.1069], ["Cu", "4i", 0.3277, 0, 0.7742]], "relaxed_in": "r²SCAN", "before_relaxation": {"source": "a calculated one from the Alexandria database", "space_group": "C2/m", "cell": {"a": 8.541, "b": 3.938, "c": 8.151, "beta": 106.26}, "sites": [["Mn", "2a", 0, 0, 0], ["Pd", "4i", 0.0011, 0, 0.3245], ["Pd", "4i", 0.3327, 0, 0.4437], ["Pd", "4i", 0.3361, 0, 0.1064], ["Cu", "4i", 0.3292, 0, 0.7755]]}}, "notes_on_the_results": {"notes": ["The relaxed crystal is itself among the listed phases, one from Alexandria."]}, "run_times": {"relaxation_and_ground_state": ["The learned potential PET-OMat, first guess at the structure, which DFT may not use (9 atoms): 7 s on 4 vCPUs (Intel Xeon).", "r²SCAN single point (9 atoms, 72 k-points, spin-polarised): 14 s on 4 vCPUs (AMD EPYC).", "r²SCAN single point, 14 runs (spin-polarised): from 10 s (9 atoms, 300 k-points, light settings) to 89 s (36 atoms, 196 k-points) on 16 vCPUs (AMD EPYC), summing to 6.4 min.", "r²SCAN relaxation, 3 runs (spin-polarised): from 21 s (9 atoms, 300 k-points, 5 steps) to 80 s (36 atoms, 80 k-points, 4 steps) on 16 vCPUs (AMD EPYC), summing to 2.1 min.", "r²SCAN single point with band energies (9 atoms, 784 k-points, bands at 432 k-points, spin-polarised): 43 s on 16 vCPUs (AMD EPYC).", "Together these used 2.5 vCPU-hours."]}}